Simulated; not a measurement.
{"formula": "LiNbFeSn", "space_group": "F-43m", "property": "relaxed structure and formation energy", "method": {"name": "r²SCAN", "program": "dft", "known_error": "On alloys and other crystals with few anions or none in our tests, it missed measured formation enthalpies by 0.05 eV per atom and volumes by 1.5% on average. Its competing phases and elements may have used any of our builds. Put on one zero, their energies agreed within 0.13 meV per atom in nine of ten, but about one magnetic run in fifty ended in another state."}, "notes": ["A learned potential took the relaxation's first steps, and DFT finished it. No distortion of lower symmetry was looked for, except any that an order of spins or orbitals brings, so the crystal may be unstable against one.", "The values with spin–orbit coupling rest on a further run, with no atom moved. All the others leave it out.", "The hull is built from a list of measured and predicted phases of these elements, in the same method. Most of those were relaxed by a learned potential and then loosely by DFT, which in a few left the potential's cell as it was.", "In our tests the cohesive energies of 22 transition metals missed by 0.4 eV per atom on average, and a compound carries its elements' errors in proportion.", "Our list of phases has no other structure of this formula, so none was compared.", "r²SCAN puts the magnetic metals Cr, Fe and Co too low in energy beside many of their compounds, so one that has been made can seem unstable, most of all where that element is among its competing phases. In our tests, the formation energies of CoSb, Co₂P, Zr₂Co, HfCo₂, FeGe, FeSi and Cr₃Si lay about 0.1 to 0.2 eV per atom above measured ones, but those of Pt's alloys with Cr or Fe (CrPt₃, FePt, FePt₃ and Fe₃Pt) lay about as far below.", "In an intermetallic compound, boride, carbide or silicide of a transition metal, the gap in r²SCAN can be too wide as well as too narrow."], "values": {"formation_energy_eV_per_atom": -0.106, "energy_above_hull_meV_per_atom": 127, "cohesive_energy_eV_per_atom": 4.09, "band_gap_eV": 0.82, "gap_is_direct": false, "least_direct_gap_eV": 1.45, "density_g_per_cm3": 7.95, "volume_Å3_per_atom": 14.32, "magnetic_order": "none", "formation_energy_with_spin_orbit_eV_per_atom": -0.107, "band_gap_with_spin_orbit_eV": 0.82, "least_direct_gap_with_spin_orbit_eV": 1.37, "dimensions_of_bonding": 3, "is_polar": false, "nearest_neighbours_Å": {"Fe–Sn": 2.65, "Li–Nb": 2.65, "Nb–Fe": 2.65}, "neighbours": {"Li": "4 Nb at 2.65 Å, 4 Sn at 2.65 Å and 6 Fe at 3.06 Å", "Nb": "4 Li at 2.65 Å, 4 Fe at 2.65 Å and 6 Sn at 3.06 Å", "Fe": "4 Nb at 2.65 Å, 4 Sn at 2.65 Å and 6 Li at 3.06 Å", "Sn": "4 Fe at 2.65 Å, 4 Li at 2.65 Å and 6 Nb at 3.06 Å"}, "lowest_mixture_of_other_formulas": [{"formula": "Nb3Sn", "space_group": "Pm-3n", "share_of_atoms": 0.333, "formation_energy_eV_per_atom": -0.226, "structure_is_from": "the Materials Project"}, {"formula": "Fe", "share_of_atoms": 0.25}, {"formula": "LiSn", "space_group": "I4_1/amd", "share_of_atoms": 0.208, "formation_energy_eV_per_atom": -0.329, "structure_is_from": "the Materials Project"}, {"formula": "Li7Sn3", "space_group": "P2_1/m", "share_of_atoms": 0.208, "formation_energy_eV_per_atom": -0.431, "structure_is_from": "the Materials Project"}], "energy_above_that_mixture_meV_per_atom": 127}, "structure": {"cell": {"a": 6.119}, "sites": [["Li", "4a", 0, 0, 0], ["Nb", "4c", 0.25, 0.25, 0.25], ["Fe", "4b", 0.5, 0.5, 0.5], ["Sn", "4d", 0.75, 0.75, 0.75]], "relaxed_in": "r²SCAN", "before_relaxation": {"source": "a calculated one from the Open Quantum Materials Database", "space_group": "F-43m", "cell": {"a": 6.147}, "sites": [["Li", "4a", 0, 0, 0], ["Nb", "4c", 0.25, 0.25, 0.25], ["Fe", "4b", 0.5, 0.5, 0.5], ["Sn", "4d", 0.75, 0.75, 0.75]]}}, "notes_on_the_results": {"notes": ["The formation energy is relative to bcc Li, bcc Nb, ferromagnetic bcc Fe and grey Sn.", "No moments survive from a start with parallel spins.", "The band gap is indirect, from L to X. The least direct gap lies at W."]}, "run_times": {"relaxation_and_ground_state": ["The learned potential PET-OMat, first guess at the structure, which DFT may not use (4 atoms): 8 s on 4 vCPUs (Intel Xeon).", "r²SCAN single point, 3 runs (4 atoms): from 4 s (6×6×6 k-mesh) to 6 s (6×6×6 k-mesh, spin-polarised) on 4 vCPUs (Intel Xeon), summing to 15 s.", "r²SCAN relaxation (4 atoms, 7×7×7 k-mesh, 5 steps): 7 s on 4 vCPUs (Intel Xeon).", "r²SCAN single point with band energies, 2 runs (4 atoms, 7×7×7 k-mesh): 4 s (bands at 85 k-points) and 6 s (bands at 38 k-points) on 4 vCPUs (Intel Xeon).", "r²SCAN+SOC single point with band energies (4 atoms, 6×6×6 k-mesh, bands at 9 k-points): 7 s on 4 vCPUs (Intel Xeon).", "Together these used 3.1 vCPU-minutes."]}}